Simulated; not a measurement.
{"title": "First ligand exchange, on β-Si₃N₄(0001) with 6.0 NH₂ and 6.0 NH per nm²: Ga(NMe₂)₃ monomer binds at N–H and loses NMe₂ as HNMe₂", "sort": "first ligand exchange", "process": "Steps of this sort occur in a precursor's half-cycle of atomic layer deposition. These molecules and this surface are one of many combinations that were calculated for comparison, and need not be a working process.", "equation": "N–H* + Ga(NMe₂)₃ → N–Ga(NMe₂)₂* + HNMe₂", "notation": "A star marks what is bound to the surface. NMe₂ is dimethylamido. Ga(NMe₂)₃ arrives as a monomer. Such compounds can form dimers or chains, and the energies leave out what it takes to part those.", "surface": "β-Si₃N₄(0001) with 6.0 NH₂ and 6.0 NH per nm²", "molecules": ["Ga(NMe₂)₃, tris(dimethylamido)gallium", "HNMe₂, dimethylamine"], "series": [{"series": "on several surfaces: Ga(NMe₂)₃ monomer binds at X–H and loses NMe₂ as HNMe₂", "what_changes": "the surface", "here": "β-Si₃N₄(0001) with 6.0 NH₂ and 6.0 NH per nm²"}, {"series": "on β-Si₃N₄(0001) with 6.0 NH₂ and 6.0 NH per nm²: M(NMe₂)₃ binds at N–H and loses NMe₂ as HNMe₂", "what_changes": "the central atom M", "here": "Ga (monomer)"}, {"series": "on β-Si₃N₄(0001) with 6.0 NH₂ and 6.0 NH per nm²: GaL₃ binds at N–H and loses L as HL", "what_changes": "the ligand L", "here": "NMe₂ (monomer)"}], "method": {"slab": "The slab was cut from the bulk crystal, with five atomic planes. Its lowest layers are held at the bulk's places, and their cut bonds are capped with H. Its top was annealed with the learned potential PET-MAD-S 1.6, and r²SCAN+rVV10 then chose among several forms. The cell has r²SCAN+rVV10's own lattice constants. The crystal's own narrow channels run straight through the slab, to its held back. For this record DFT relaxed all but the 60 held atoms of the slab's 159 (Si₄₅N₆₉H₄₅), in a periodic cell of 13.16 by 13.16 Å at 120° (1.50 nm²) that is 25 Å high. Any DFT that went into making the slab beforehand, as for its lattice constants, was done in our DFT code, another plane-wave PAW code.", "dft": "Plane-wave PAW DFT in VASP 6.6.1, with a cutoff of 500 eV, the Γ point alone, Gaussian smearing of 0.01 eV and a dipole correction. Each gas is one molecule in a box, at the same cutoff. The PAW datasets are VASP's C_GW_new, Ga_d, H_GW, N_GW_new and Si, whose projectors are applied in real space on slabs. Structures were converged on r²SCAN+rVV10's own forces, to 0.03 eV/Å unless a doubt says otherwise, by our optimiser, in which a learned potential only chooses the next point. Each energy is then a single point from a fresh start, with its total moment held at a whole number. Where a closed shell on a slab had orbitals that polarise easily, or a narrow gap, a start with opposed moments was tried too, and a triplet if that won, if the gap was narrow or, in r²SCAN+rVV10, if one atom had filled and empty levels close together. A molecule with a small gap was tried at other total moments. Other methods began from r²SCAN+rVV10's moments, and on a slab kept an open shell's total. The lowest state is given, and that search can miss a lower one. The values in HSE06-D3(BJ), rev-vdW-DF2 and RPBE are such single points on r²SCAN+rVV10's structures, and not those methods' own minima or saddles. RPBE has no dispersion term, so can put a state that dispersion binds, as it does a large adsorbed molecule, far too high. Short launches in RPBE start each run, seed its spins, and print the charges of r²SCAN+rVV10's orbitals, which they then hold still. Their energies and forces, of which VASP can warn, aren't used.", "search": "Paths were searched with the potential PET-MAD (PET-MAD-S 1.6, learned from r²SCAN without spin), with D3(BJ) added. From 18 choices of reacting atoms it relaxed 224 poses with the bonds half made, tried to climb from 32 of them to saddles, and drove the bonds from 20 other starts, and found 39 paths, repeats included. The choices were of these sorts: at an NH₂ bonded to one Si, with that group's own hydrogen; at an NH bonded to two Si, with that group's own hydrogen; at an NH₂ bonded to one Si, with the proton of a neighbour, an NH bonded to two Si; at an NH bonded to two Si, with the proton of a neighbour, an NH₂ bonded to one Si; at an NH bonded to two Si, with that group's own hydrogen, from a start that also touches an NH₂ bonded to one Si; at an NH₂ bonded to one Si, with that group's own hydrogen, from a start that also touches an NH bonded to two Si; at an NH₂ bonded to one Si, with that group's own hydrogen, from a start that also touches an NH₂ bonded to one Si. A second learned potential made 181 further searches for saddles and relaxed 200 poses of the adsorbed gas. The path that is given began as the second potential's proposal. 9 of the lowest paths were then tried in DFT. The record gives one that runs downhill from the gas if there is one, and otherwise the lowest, preferring those without side reactions. Each saddle has a negative curvature in DFT, and was followed down on both sides. A lower path, or another reaction altogether, may exist. Any barrier between the gas and the path's start wasn't searched for in DFT.", "clusters": "A value “on a cluster” is the slab's in HSE06-D3(BJ), plus the named method's less HSE06-D3(BJ)'s on C6H27GaN6Si2, which is cut from each structure around the reacting atoms, with H on its 5 cut bonds. A gas is its own cluster. Those runs are PySCF's, all-electron and scalar-relativistic (X2C), with density fitting and no counterpoise correction. The functionals are in x2c-TZVPPall with added diffuse functions, and the VV10 and rVV10 terms are evaluated on densities that were converged without them. Whatever the cluster leaves out, such as most of a molecule's binding by dispersion, stays the hybrid's. As a test of the cut, the change from r²SCAN+rVV10 to HSE06-D3(BJ) in the barrier differs by 0.00 eV between cluster and slab, or 0% of that value. In six other cases, ωB97M-V's values on a cluster lay a mean 0.07 eV (6%) from its values on the whole slab in our DFT code, mostly binding more, and 0.19 eV (25%) for one adsorption.", "zero_point_terms": "They are harmonic, from the vibrations of 20 atoms at and around the reacting bonds, with all the others held. Each is for r²SCAN+rVV10's own states, and needn't suit a method whose value is between others. None is given for a value whose free molecule isn't wholly among those atoms. DFT's are from central differences of 0.03 Å, which soften the turning of an X–H, so that a free H₂'s or HF's reads up to about 200i cm⁻¹. "}, "known_errors": ["This sort of step missed our check against measurements. Against 4 measured apparent activation energies, of silanes with silica's OH and of water with Al–CH₃, with zero-point terms added, r²SCAN+rVV10 was off by 0.27 eV on average (31% of their mean size), and too low in 2. On the same structures the error was 0.26 eV (30%) in HSE06-D3(BJ), 0.28 eV (33%) in rev-vdW-DF2, 0.48 eV (56%) in RPBE. Of 5 differences over 0.3 eV between those cases, r²SCAN+rVV10 had the right sign in 3, and was off by 0.45 eV (55%) on average. One reference was measured in supercritical CO₂, and one is our slope through two measured rates. No barrier of a metal precursor, or on a nitride, was checked. As a rough test of energies, one molecule's ligand exchanges in r²SCAN+rVV10 released this share of a whole cycle's measured heat, which includes the film's condensation: 72% for Al₂O₃. These checks, and any counts of repeated searches, are from calculations in our DFT code, another code. On our DFT code's structures for 81 cases, VASP's barriers and energies differed from that code's by a mean 0.016 eV in r²SCAN+rVV10 (1.4% of their mean size), by 0.009 eV or less in HSE06-D3(BJ) and RPBE (under 1%), and by 0.031 eV in rev-vdW-DF2 (3%). In the 38 quickest of 64 cases that were repeated whole, r²SCAN+rVV10's values differed by a median 0.013 eV (1%). But three of those searches ended with another path or site, and had values up to fourfold, or 1.5 eV, apart.", "In 97 random steps of this kind, searched with one potential, a second search with twice the tries found a path more than 0.1 eV lower, or one with no barrier, in 16, where barriers averaged 0.9 eV. Three slower ones hadn't ended, and neither search can find a mechanism that wasn't among its routes.", "In our DFT code, a finer k-mesh moved barriers and reaction energies by under 0.01 eV on average (under 1%), and by 0.17 eV at most.", "Energies are electronic ones, extrapolated to no smearing, with no zero-point, thermal or entropy terms and no spin–orbit coupling. They hold for this slab and coverage, and the slab's size wasn't varied for this case."], "reacting_bonds": {"site_and_mechanism": "at an NH₂ bonded to one Si, with that group's own hydrogen, from a start that also touches an NH₂ bonded to one Si (as the search began, since a pair that it drew together doesn't meet on the path)", "bonds_to_form": ["H147–N171", "Ga160–N143"], "bonds_to_break": ["N143–H147"], "pairs_that_the_search_drew_together": ["Ga160–N134"], "bonds_free_to_break_or_stay": ["Ga160–N171"]}, "outcome": "One saddle was found on the path. The path's largest rise is from the path's end to the products apart.", "values": [{"quantity": "barrier", "definition": "The energy of the saddle less that of the adsorbed complex. The path itself starts 0.05 eV above the latter, and no barrier between those two was calculated.", "eV": {"r²SCAN+rVV10": 0.6, "HSE06-D3(BJ)": 0.6, "rev-vdW-DF2": 0.54, "RPBE": 0.61, "ωB97M-V on a cluster": 0.75}, "agreement": "The slab's 3 methods with dispersion span 0.06 eV, or 10% of r²SCAN+rVV10's value.", "zero_point_term_to_add_eV": {"r²SCAN+rVV10": -0.11}}, {"quantity": "saddle's energy from the gas", "definition": "The energy of the saddle less that of the reactants apart. It's negative where the saddle lies below the gas's level.", "eV": {"r²SCAN+rVV10": -0.63, "HSE06-D3(BJ)": -0.62, "rev-vdW-DF2": -0.45, "RPBE": 1.1, "ωB97M-V on a cluster": -0.48}, "agreement": "The slab's 3 methods with dispersion agree on the sign, and span 0.18 eV, or 29% of r²SCAN+rVV10's value. RPBE, without dispersion, has the opposite sign to r²SCAN+rVV10."}, {"quantity": "reverse barrier", "definition": "The energy of the saddle less that of the path's end.", "eV": {"r²SCAN+rVV10": 1.04, "HSE06-D3(BJ)": 1.04, "rev-vdW-DF2": 0.96, "RPBE": 1.01, "ωB97M-V on a cluster": 1.21}, "agreement": "The slab's 3 methods with dispersion span 0.08 eV, or 8% of r²SCAN+rVV10's value.", "zero_point_term_to_add_eV": {"r²SCAN+rVV10": -0.16}}, {"quantity": "largest rise", "definition": "Each method's own largest rise from one state to a later one, between the reactants and the products, among the states that it calculated. In r²SCAN+rVV10 it's from the path's end to the products apart.", "eV": {"r²SCAN+rVV10": 1.25, "HSE06-D3(BJ)": 1.13, "rev-vdW-DF2": 1.05, "RPBE": 1.1, "ωB97M-V on a cluster": 1.2}, "agreement": "The slab's 3 methods with dispersion span 0.20 eV, or 16% of r²SCAN+rVV10's value.", "zero_point_term_to_add_eV": {"r²SCAN+rVV10": -0.09}}, {"quantity": "adsorption energy", "definition": "The energy of the adsorbed complex less that of the reactants apart. It's negative where the gas binds, before it reacts. Only places near the reacting sites were searched.", "eV": {"r²SCAN+rVV10": -1.23, "HSE06-D3(BJ)": -1.22, "rev-vdW-DF2": -0.99, "RPBE": 0.49, "ωB97M-V on a cluster": -1.24}, "agreement": "The slab's 3 methods with dispersion agree on the sign, and span 0.24 eV, or 20% of r²SCAN+rVV10's value. RPBE, without dispersion, has the opposite sign to r²SCAN+rVV10."}, {"quantity": "reaction energy", "definition": "The energy of the products apart less that of the reactants apart. It's negative where the step releases energy. The surface after was relaxed from this path's end, and may not be in its lowest form.", "eV": {"r²SCAN+rVV10": -0.41, "HSE06-D3(BJ)": -0.53, "rev-vdW-DF2": -0.37, "RPBE": 0.12, "ωB97M-V on a cluster": -0.5}, "agreement": "The slab's 3 methods with dispersion agree on the sign, and span 0.16 eV, or 39% of r²SCAN+rVV10's value. RPBE, without dispersion, has the opposite sign to r²SCAN+rVV10."}, {"quantity": "reaction energy to the lowest product found", "definition": "The same equation's energy, to the lowest product of a separate search over sites and conformers, which a learned potential proposed and DFT relaxed. No path to that product was calculated. This case's series take this value. Its route or site, before it relaxed: at an NH₂ bonded to one Si, with that group's own hydrogen, from a start that also touches an NH bonded to two Si. In it N101 is bonded to H125, Si89 and Si65; N153 is bonded to H159, Si93 and Ga160; Ga160 is bonded to N180, N171, N153 and N143. It's the lower of the two in r²SCAN+rVV10, but in RPBE the product of the plain reaction energy lies lower.", "eV": {"r²SCAN+rVV10": -0.84, "HSE06-D3(BJ)": -0.89, "rev-vdW-DF2": -0.66, "RPBE": 0.28}, "agreement": "The slab's 3 methods with dispersion agree on the sign, and span 0.23 eV, or 27% of r²SCAN+rVV10's value. RPBE, without dispersion, has the opposite sign to r²SCAN+rVV10."}, {"quantity": "reaction energy before anything leaves", "definition": "The energy of the path's end less that of the reactants apart.", "eV": {"r²SCAN+rVV10": -1.66, "HSE06-D3(BJ)": -1.66, "rev-vdW-DF2": -1.41, "RPBE": 0.09, "ωB97M-V on a cluster": -1.7}, "agreement": "The slab's 3 methods with dispersion agree on the sign, and span 0.25 eV, or 15% of r²SCAN+rVV10's value. RPBE, without dispersion, has the opposite sign to r²SCAN+rVV10."}, {"quantity": "desorption energy of what leaves", "definition": "The energy of the products apart less that of the path's end. It includes the surface's relaxation afterwards, and no barrier to it was searched for.", "eV": {"r²SCAN+rVV10": 1.25, "HSE06-D3(BJ)": 1.13, "rev-vdW-DF2": 1.05, "RPBE": 0.02, "ωB97M-V on a cluster": 1.2}, "agreement": "The slab's 3 methods with dispersion agree on the sign, and span 0.20 eV, or 16% of r²SCAN+rVV10's value.", "zero_point_term_to_add_eV": {"r²SCAN+rVV10": -0.09}}], "rate_constants": {"about": "log₁₀ of rates in s⁻¹ over one saddle at one site, by harmonic transition-state theory. Each takes its method's energies, and r²SCAN+rVV10's quantum vibrations of the atoms that the zero-point terms cover, with those under 50 cm⁻¹ raised to that. The spread is that of the methods with dispersion. It isn't the whole error, since tunnelling, other paths, anharmonic motion and the other atoms' entropy are left out. None is given where a barrier is too low for the theory, or from a molecule that the method binds by under 3kT. They haven't been checked against measurements, and aren't rates of growth or etching.", "tables": [{"of": "From the adsorbed complex over the saddle. The molecule can desorb instead, so this doesn't rank gases by how readily they react. The products lie above this saddle, so the whole step can be far slower.", "rates": [{"celsius": 100, "log10_per_second": {"r²SCAN+rVV10": 5.9, "HSE06-D3(BJ)": 5.9, "rev-vdW-DF2": 6.7, "RPBE": null, "ωB97M-V on a cluster": 3.8}, "spread_in_decades": 2.9}, {"celsius": 200, "log10_per_second": {"r²SCAN+rVV10": 7.3, "HSE06-D3(BJ)": 7.3, "rev-vdW-DF2": 8.0, "RPBE": null, "ωB97M-V on a cluster": 5.7}, "spread_in_decades": 2.3}, {"celsius": 300, "log10_per_second": {"r²SCAN+rVV10": 8.3, "HSE06-D3(BJ)": 8.3, "rev-vdW-DF2": 8.8, "RPBE": null, "ωB97M-V on a cluster": 7.0}, "spread_in_decades": 1.8}, {"celsius": 400, "log10_per_second": {"r²SCAN+rVV10": 9.0, "HSE06-D3(BJ)": 9.0, "rev-vdW-DF2": 9.4, "RPBE": null, "ωB97M-V on a cluster": 7.8}, "spread_in_decades": 1.6}]}, {"of": "Backwards from the path's end over the saddle. The molecule can desorb instead, so this doesn't rank gases by how readily they react.", "rates": [{"celsius": 100, "log10_per_second": {"r²SCAN+rVV10": 0.7, "HSE06-D3(BJ)": 0.6, "rev-vdW-DF2": 1.7, "RPBE": null, "ωB97M-V on a cluster": -1.7}, "spread_in_decades": 3.4}, {"celsius": 200, "log10_per_second": {"r²SCAN+rVV10": 3.3, "HSE06-D3(BJ)": 3.2, "rev-vdW-DF2": 4.0, "RPBE": null, "ωB97M-V on a cluster": 1.4}, "spread_in_decades": 2.6}, {"celsius": 300, "log10_per_second": {"r²SCAN+rVV10": 4.9, "HSE06-D3(BJ)": 4.9, "rev-vdW-DF2": 5.6, "RPBE": null, "ωB97M-V on a cluster": 3.4}, "spread_in_decades": 2.2}, {"celsius": 400, "log10_per_second": {"r²SCAN+rVV10": 6.1, "HSE06-D3(BJ)": 6.1, "rev-vdW-DF2": 6.7, "RPBE": null, "ωB97M-V on a cluster": 4.8}, "spread_in_decades": 1.9}]}]}, "notes": ["HSE06-D3(BJ)'s exact exchange is on VASP's coarser grid (PRECFOCK = Fast). "], "states": {"about": "All of these are r²SCAN+rVV10's, unless a key names another method. An atom's number is its place in the cell, and a bonded neighbour is any atom within about 1.3 times the sum of the covalent radii, which at a saddle can be a mere contact. Energies count from the surface before the step, with any arriving gas far away. An imaginary wavenumber is from DFT's curvature along a direction that the optimiser's model gave, so its size is roughly a lower limit. Stiff vibrations are the harmonic ones above 1300 cm⁻¹, of the atoms around the reacting bonds alone. A slab's gap and edges are those of the whole thin slab at its k-points, surface states and underside included, so they aren't the material's own. Where a molecule has no bound empty level, its LUMO is a state of its box. The dipole is the whole cell's, and is positive where its positive end is on top. Bader's charges are from VASP's smooth valence density, in basins that critic2 found, and in tests lay up to 0.23 e from those of our DFT code (about 6% of Si's, and 10% of H's). ", "in_order": [{"state": "the surface before the step", "is": "a minimum", "lengths_Å": {"N143–H147": 1.01}, "stiff_vibrations_per_cm": [1524, 1529, 3501, 3502, 3602, 3603], "bonded_neighbours_Å": {"N134": "H140 1.01, H137 1.01, Si86 1.73", "N143": "H149 1.01, H147 1.01, Si89 1.73", "H147": "N143 1.01"}, "bader_charges_e": {"N134": -1.67, "N143": -1.67, "H147": 0.43}, "gap_eV": {"r²SCAN+rVV10": 3.7, "HSE06-D3(BJ)": 4.14}, "band_edges_from_the_vacuum_eV": {"r²SCAN+rVV10": {"highest_filled": -4.24, "lowest_empty": -0.55}, "HSE06-D3(BJ)": {"highest_filled": -4.86, "lowest_empty": -0.73}}, "dipole_e_Å": 0.75}, {"state": "the arriving gas", "is": "a molecule of GaC₆H₁₈N₃", "lengths_Å": {"Ga160–N171": 1.82}, "bonded_neighbours_Å": {"Ga160": "N162 1.82, N180 1.82, N171 1.82", "N171": "C172 1.44, C170 1.44, Ga160 1.82"}, "bader_charges_e": {"Ga160": 1.59, "N171": -1.33}, "homo_lumo_gap_eV": {"r²SCAN+rVV10": 4.27, "HSE06-D3(BJ)": 4.81}}, {"state": "the adsorbed complex", "is": "a minimum off the path, the lowest that was found with the gas whole, which may lie at another site", "energy_eV": -1.23, "lengths_Å": {"Ga160–N171": 1.92, "Ga160–N134": 2.05, "Ga160–H137": 2.51}, "bonded_neighbours_Å": {"N134": "H137 1.02, H140 1.03, Si86 1.79, Ga160 2.05", "H137": "N134 1.02", "Ga160": "N162 1.89, N180 1.90, N171 1.92, N134 2.05", "N171": "C170 1.46, C172 1.46, Ga160 1.92"}, "bader_charges_e": {"N134": -1.64, "H137": 0.45, "Ga160": 1.67, "N171": -1.24, "sum over the atoms from the gas": -0.14}, "gap_eV": {"r²SCAN+rVV10": 3.17, "HSE06-D3(BJ)": 3.76}, "dipole_e_Å": 0.12}, {"state": "the path's start", "is": "a minimum", "energy_eV": -1.18, "lengths_Å": {"H147–N171": 2.67, "Ga160–N143": 2.07, "N143–H147": 1.02, "Ga160–N134": 4.11, "Ga160–N171": 1.92}}, {"state": "the saddle", "is": "a saddle", "energy_eV": -0.63, "lengths_Å": {"H147–N171": 1.35, "Ga160–N143": 2.02, "N143–H147": 1.29, "Ga160–N134": 3.94, "Ga160–N171": 2.02}, "angles_deg": {"N143–H147–N171": 139, "Ga160–N171–H147": 71, "H147–N143–Ga160": 72, "N171–Ga160–N143": 75}, "imaginary_wavenumber_per_cm": 1286, "bonded_neighbours_Å": {"N134": "H140 1.01, H137 1.02, Si86 1.71", "N143": "H149 1.02, H147 1.29, Si89 1.75, Ga160 2.02", "H147": "N143 1.29, N171 1.35", "Ga160": "N180 1.86, N162 1.87, N143 2.02, N171 2.02", "N171": "H147 1.35, C170 1.45, C172 1.46, Ga160 2.02"}, "bader_charges_e": {"N134": -1.73, "N143": -1.73, "H147": 0.48, "Ga160": 1.67, "N171": -1.25}, "gap_eV": {"r²SCAN+rVV10": 3.64, "HSE06-D3(BJ)": 4.16}, "dipole_e_Å": 0.52}, {"state": "the path's end", "is": "a minimum", "energy_eV": -1.66, "lengths_Å": {"H147–N171": 1.04, "Ga160–N143": 1.88, "N143–H147": 3.11, "Ga160–N134": 4.04, "Ga160–N171": 2.1}, "bonded_neighbours_Å": {"N134": "H140 1.01, H137 1.02, Si86 1.69", "N143": "H149 1.02, Si89 1.71, Ga160 1.88", "H147": "N171 1.04", "Ga160": "N180 1.87, N143 1.88, N162 1.89, N171 2.10", "N171": "H147 1.04, C170 1.47, C172 1.48, Ga160 2.10"}, "bader_charges_e": {"N134": -1.76, "N143": -1.8, "H147": 0.49, "Ga160": 1.69, "N171": -1.22}, "gap_eV": {"r²SCAN+rVV10": 3.41, "HSE06-D3(BJ)": 3.93}, "dipole_e_Å": 0.65}, {"state": "the surface after the step", "is": "a minimum", "lengths_Å": {"Ga160–N143": 1.81, "Ga160–N134": 4.08}, "stiff_vibrations_per_cm": [1540, 3357, 3363, 3601], "bonded_neighbours_Å": {"N134": "H140 1.01, H137 1.02, Si86 1.71", "N143": "H149 1.02, Si89 1.72, Ga160 1.81", "Ga160": "N143 1.81, N180 1.82, N162 1.87"}, "bader_charges_e": {"N134": -1.7, "N143": -1.77, "Ga160": 1.59}, "gap_eV": {"r²SCAN+rVV10": 3.57, "HSE06-D3(BJ)": 4.07}, "band_edges_from_the_vacuum_eV": {"r²SCAN+rVV10": {"highest_filled": -4.29, "lowest_empty": -0.72}, "HSE06-D3(BJ)": {"highest_filled": -4.9, "lowest_empty": -0.83}}, "dipole_e_Å": 0.72}, {"state": "the leaving gas", "is": "a molecule of C₂H₇N", "lengths_Å": {"H147–N171": 1.01}, "bonded_neighbours_Å": {"H147": "N171 1.01", "N171": "H147 1.01, C170 1.45, C172 1.45"}, "bader_charges_e": {"H147": 0.4, "N171": -1.14}, "homo_lumo_gap_eV": {"r²SCAN+rVV10": 5.13, "HSE06-D3(BJ)": 5.61}}]}, "structures": {"about": "Positions in Å of the reacting groups and the atoms that hold them, with the vacuum along +z. The slab is periodic in its plane, so two bonded atoms may be printed a cell apart. The minima and saddles are r²SCAN+rVV10's.", "the path's start": "Si86 1.53 9.79 13.02; Si89 3.86 11.60 12.99; N134 2.14 8.98 14.39; H137 2.46 9.55 15.18; H140 1.85 8.05 14.62; N143 4.42 12.45 14.47; H147 4.11 13.43 14.37; H149 5.44 12.52 14.41; Ga160 3.86 12.11 16.43; C161 1.88 10.15 17.34; N162 3.17 10.38 16.72; C163 4.12 9.34 17.07; H164 1.87 10.34 18.43; H165 1.11 10.76 16.87; H166 1.58 9.10 17.20; H167 5.13 9.63 16.78; H168 3.87 8.39 16.56; H169 4.14 9.13 18.15; C170 1.64 13.55 17.64; N171 2.67 13.61 16.61; C172 3.47 14.81 16.86; H173 1.01 14.45 17.60; H174 2.03 13.49 18.67; H175 0.98 12.69 17.49; H176 4.01 14.78 17.82; H177 4.22 14.96 16.07; H178 2.82 15.70 16.88; C179 6.48 13.33 16.99; N180 5.54 12.27 17.27; C181 5.58 11.93 18.68; H182 6.44 13.64 15.94; H183 7.52 13.00 17.19; H184 6.32 14.24 17.60; H185 4.82 11.18 18.91; H186 5.39 12.81 19.33; H187 6.56 11.53 18.97", "the saddle": "Si86 1.53 9.79 13.02; Si89 3.88 11.60 13.04; N134 2.10 8.99 14.42; H137 2.27 9.58 15.24; H140 1.81 8.05 14.63; N143 4.42 12.35 14.52; H147 3.91 13.34 15.17; H149 5.41 12.60 14.39; Ga160 4.09 11.74 16.42; C161 1.41 10.95 17.35; N162 2.73 10.56 16.91; C163 3.10 9.27 17.46; H164 1.29 10.90 18.44; H165 1.18 11.98 17.06; H166 0.63 10.30 16.91; H167 4.11 8.99 17.15; H168 2.40 8.48 17.12; H169 3.07 9.26 18.56; C170 2.45 14.31 16.94; N171 3.68 13.72 16.44; C172 4.85 14.47 16.91; H173 2.48 15.40 16.84; H174 2.28 14.08 18.01; H175 1.59 13.95 16.37; H176 4.98 14.40 18.00; H177 5.75 14.07 16.44; H178 4.76 15.53 16.63; C179 6.97 11.50 16.74; N180 5.67 11.21 17.26; C181 5.66 11.05 18.69; H182 6.94 11.61 15.66; H183 7.69 10.68 16.97; H184 7.42 12.42 17.16; H185 4.65 10.89 19.06; H186 6.08 11.93 19.22; H187 6.27 10.18 19.00", "the path's end": "Si86 1.54 9.79 13.03; Si89 3.90 11.61 13.06; N134 2.03 8.98 14.43; H137 2.48 9.49 15.19; H140 1.85 8.00 14.59; N143 4.37 12.46 14.48; H147 1.82 13.50 15.93; H149 5.33 12.77 14.40; Ga160 3.94 12.03 16.26; C161 1.93 10.13 17.36; N162 3.21 10.35 16.73; C163 4.16 9.33 17.12; H164 1.93 10.32 18.45; H165 1.16 10.76 16.90; H166 1.60 9.09 17.22; H167 5.17 9.59 16.78; H168 3.90 8.35 16.67; H169 4.22 9.19 18.21; C170 1.79 13.37 17.98; N171 2.52 13.51 16.70; C172 3.29 14.76 16.71; H173 1.27 14.30 18.23; H174 2.51 13.15 18.77; H175 1.07 12.56 17.92; H176 4.02 14.71 17.51; H177 3.81 14.89 15.76; H178 2.63 15.62 16.87; C179 6.41 13.39 17.09; N180 5.37 12.45 17.39; C181 5.37 12.05 18.78; H182 6.37 13.70 16.05; H183 7.41 12.96 17.28; H184 6.35 14.31 17.71; H185 4.55 11.36 18.98; H186 5.28 12.91 19.47; H187 6.31 11.53 19.06"}, "run_times": ["search for the step's paths with the learned potential PET-MAD and D3(BJ) (187 atoms): 7,801 s on 16 vCPUs (AMD EPYC).", "first guesses at the step's saddles with the learned potential PET-MAD and D3(BJ) (187 atoms): 977 s on 16 vCPUs (AMD EPYC).", "searches for saddles and their ends with a learned potential, and not DFT, 3 runs (187 atoms): 34 to 433 s each on one shared H100.", "relaxations with a learned potential, and not DFT, 2 runs (177 to 187 atoms): 35 to 75 s each on one shared H100.", "checks of the proposed structures with the learned potential PET-MAD and D3(BJ), 2 runs (187 atoms): 71 to 967 s each on 8 vCPUs (AMD EPYC).", "search for the lowest product with the learned potential PET-MAD and D3(BJ) (187 atoms): 907 s on 16 vCPUs (AMD EPYC).", "single points of a molecule or a capped cluster in HSE06-D3(BJ), ωB97M-V, r²SCAN+rVV10, in a triple-zeta basis, in PySCF, 3 runs (10 to 28 atoms): 28 to 225 s each on 8 vCPUs (AMD EPYC).", "single points of a molecule or a capped cluster in HSE06-D3(BJ), ωB97M-V, r²SCAN+rVV10, in a triple-zeta basis, in PySCF, 4 runs (32 to 42 atoms): 241 to 605 s each on 16 vCPUs (AMD EPYC)."]}